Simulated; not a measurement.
{"formula": "Pd2In3", "space_group": "P-3m1", "property": "relaxed structure and ground state", "method": {"name": "r²SCANh", "program": "dft", "in_general": "The crystal is relaxed with density functional theory in a plane-wave PAW code, using r²SCANh, a hybrid of r²SCAN with a tenth of exact exchange, with spin. DFT starts from a learned potential's guess (PET-MAD or PET-OMat) where that lies near the starting structure, and from the starting structure too where the guess goes far. A few collinear magnetic orders are tried wherever a moment survives, and the relaxation keeps the starting symmetry unless such an order lowers it. All this is at 0 K, for perfectly ordered crystals, without zero-point energy, spin–orbit coupling, a Hubbard U or long-range dispersion forces. Here r²SCAN relaxes each crystal first and searches its magnetic orders. r²SCANh then relaxes it again on a coarser k-mesh, and its energy is corrected to the usual mesh by the change that r²SCAN shows between the two. That leaves an error of about 2 meV per atom in an insulator, and up to 20 in a metal. Where both functionals give a crystal no moments and a gap of over 0.15 eV, and r²SCAN shows that the coarser mesh displaces its structure, that is corrected in the same way."}, "notes": ["r²SCANh began from r²SCAN's result, and ran on a coarser k-mesh. Its energy is corrected to the usual mesh by the change that r²SCAN shows between the two, which in a metal leaves it uncertain by 5 to 20 meV per atom."], "structure": {"cell": {"a": 4.554, "c": 5.527}, "sites": [["Pd", "2d", "1/3", "2/3", 0.1487], ["In", "1a", 0, 0, 0], ["In", "2d", "1/3", "2/3", 0.6458]], "relaxed_in": "r²SCANh", "starting_structure": "a calculated one from the Materials Project", "before_relaxation": {"space_group": "P-3m1", "cell": {"a": 4.561, "c": 5.564}, "sites": [["Pd", "2d", "1/3", "2/3", 0.15], ["In", "1a", 0, 0, 0], ["In", "2d", "1/3", "2/3", 0.6449]]}}, "values": {"volume_Å3_per_atom": 19.85, "density_g_per_cm3": 9.32, "formation_energy_eV_per_atom": -0.624, "band_gap_eV": 0.0, "magnetic_order": "none"}, "notes_on_the_results": {"notes": ["Relaxed Pd₂In₃: space group P-3m1, 5 atoms in the primitive cell, 19.85 Å³ per atom, 9.32 g/cm³", "Neighbours: Pd has 8 In (4 at 2.75, 1 at 2.78 and 3 at 2.86 Å) and 3 Pd at 3.10 Å. In1 has 6 Pd at 2.75 Å and 6 In at 3.28 Å. In2 has 5 Pd (1 at 2.75, 1 at 2.78 and 3 at 2.86 Å) and 6 In (3 at 3.08 and 3 at 3.28 Å).", "Formation energy: −0.624 eV per atom, from fcc Pd (space group Fm-3m, ferromagnetic in the lowest state that our search found in r²SCANh, unlike the real metal) and tetragonal In (space group I4/mmm).", "Magnetism: no moments. No lower state with moments came from a search in r²SCAN, or from a start with high spins in r²SCANh.", "r²SCAN had relaxed the crystal to 19.96 Å³ per atom.", "Band gap (r²SCANh): none, so it is a metal."]}, "run_times": {"this_calculation": ["r²SCAN single point, 7 runs (5 atoms): from 4 s (448 k-points, light settings) to 8 s (972 k-points) on 4 vCPUs (AMD EPYC), summing to 42 s.", "r²SCAN relaxation (5 atoms, 448 k-points, 5 steps): 7 s on 4 vCPUs (AMD EPYC).", "r²SCAN relaxation (5 atoms, 972 k-points, 4 steps): 8 s on 16 vCPUs (AMD EPYC).", "r²SCANh single point, 3 runs (5 atoms, 144 k-points): from 27 s to 67 s (spin-polarised) on 16 vCPUs (AMD EPYC), summing to 2.5 min.", "r²SCANh relaxation (5 atoms, 144 k-points, 4 steps): 63 s on 16 vCPUs (AMD EPYC).", "Together these used 62 vCPU-minutes."]}}